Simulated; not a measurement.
{"formula": "Sc4Ag3Au2", "space_group": "P-3m1", "property": "relaxed structure and formation energy", "method": {"name": "r²SCAN", "program": "our DFT code", "known_error": "On alloys and other crystals with few anions or none in our tests, it missed measured formation enthalpies by 0.05 eV per atom and volumes by 1.5% on average. Its competing phases and elements may have used any of our builds. Put on one zero, their energies agreed within 0.13 meV per atom in nine of ten, but about one magnetic run in fifty ended in another state."}, "notes": ["A learned potential took the relaxation's first steps, and DFT finished it. No distortion of lower symmetry was looked for, except any that an order of spins or orbitals brings, so the crystal may be unstable against one.", "The values with spin–orbit coupling rest on a further run, with no atom moved. All the others leave it out. In our tests on six compounds, our DFT code and VASP differed by 0.01 eV per atom on average in the coupling's effect on the formation energy.", "The hull is built from a list of measured and predicted phases of these elements, in the same method. Most of those were relaxed by a learned potential and then loosely by DFT, which in a few left the potential's cell as it was.", "In our tests the cohesive energies of 22 transition metals missed by 0.4 eV per atom on average, and a compound carries its elements' errors in proportion.", "The states at the Fermi level are averaged over about 0.1 eV.", "A label such as Sc1 counts that element's sites, in the structure's order.", "The formation energy is relative to hcp Sc (ferromagnetic in r²SCAN, unlike the real metal; the moments lower that metal by about 40 meV per Sc atom), fcc Ag and fcc Au.", "Our list of phases has no other structure of this formula, so none was compared."], "values": {"formation_energy_eV_per_atom": -0.473, "energy_above_hull_meV_per_atom": 79, "cohesive_energy_eV_per_atom": 3.98, "band_gap_eV": 0.0, "states_at_fermi_level_per_eV_per_atom": 0.75, "unenhanced_sommerfeld_coefficient_mJ_per_K2_per_mol_of_atoms": 1.77, "density_g_per_cm3": 8.5, "volume_Å3_per_atom": 19.47, "magnetic_order": "none", "formation_energy_with_spin_orbit_eV_per_atom": -0.495, "band_gap_with_spin_orbit_eV": 0.0, "states_at_fermi_level_with_spin_orbit_per_eV_per_atom": 0.76, "dimensions_of_bonding": 3, "is_polar": false, "nearest_neighbours_Å": {"Ag–Ag": 2.74, "Sc–Au": 2.77, "Sc–Ag": 2.95}, "neighbours": {"Sc1": "7 Ag (1 at 3.01, 3 at 3.08 and 3 at 3.16 Å), 4 Sc (1 at 3.01 and 3 at 3.33 Å) and 3 Au at 3.04 Å", "Sc2": "4 Au (1 at 2.77 and 3 at 2.79 Å), 4 Ag (3 at 2.95 and 1 at 3.33 Å) and 6 Sc (3 at 3.33 and 3 at 3.51 Å)", "Ag1": "8 Sc (6 at 2.95 and 2 at 3.01 Å) and 6 Au at 3.21 Å", "Ag2": "3 Ag at 2.74 Å, 1 Au at 2.92 Å and 7 Sc (3 at 3.08, 3 at 3.16 and 1 at 3.33 Å)", "Au": "7 Sc (1 at 2.77, 3 at 2.79 and 3 at 3.04 Å) and 4 Ag (1 at 2.92 and 3 at 3.21 Å)"}, "lowest_mixture_of_other_formulas": [{"formula": "ScAg2", "space_group": "I4/mmm", "share_of_atoms": 0.5, "formation_energy_eV_per_atom": -0.292, "structure_is_from": "the Materials Project"}, {"formula": "ScAu", "space_group": "Cmcm", "share_of_atoms": 0.333, "formation_energy_eV_per_atom": -0.86, "structure_is_by_analogy": true}, {"formula": "Sc2Au", "space_group": "Pnma", "share_of_atoms": 0.167, "formation_energy_eV_per_atom": -0.715, "structure_is_from": "the Materials Project"}], "energy_above_that_mixture_meV_per_atom": 79}, "structure": {"cell": {"a": 4.734, "c": 9.03}, "sites": [["Sc", "2c", 0, 0, 0.3333], ["Sc", "2d", "1/3", "2/3", 0.1216], ["Ag", "1a", 0, 0, 0], ["Ag", "2d", "1/3", "2/3", 0.4907], ["Au", "2d", "1/3", "2/3", 0.8144]], "relaxed_in": "r²SCAN", "before_relaxation": {"source": "a calculated one from the Alexandria database", "space_group": "P-3m1", "cell": {"a": 4.768, "c": 9.069}, "sites": [["Sc", "2c", 0, 0, 0.3333], ["Sc", "2d", "1/3", "2/3", 0.1203], ["Ag", "1a", 0, 0, 0], ["Ag", "2d", "1/3", "2/3", 0.4832], ["Au", "2d", "1/3", "2/3", 0.8106]]}}, "notes_on_the_results": {"notes": ["The ScAu in the mixture lies 5 meV per atom below a measured form, which is in space group Pm-3m (COD 1510291).", "No lower state came from starting with parallel or opposed spins."]}, "run_times": {"relaxation_and_ground_state": ["The learned potential PET-MAD, first guess at the structure, which DFT may not use (9 atoms): 16 s on 4 vCPUs (AMD EPYC).", "Our DFT code, r²SCAN single point, 8 runs (9 atoms): from 11 s (256 k-points, light settings) to 35 s (243 k-points, spin-polarised, light settings) on 4 vCPUs (Intel Xeon), summing to 3.1 min.", "Our DFT code, r²SCAN single point, 4 runs (18 atoms, 128 k-points, spin-polarised, light settings): 9 to 23 s each on 16 vCPUs, summing to 58 s.", "Our DFT code, r²SCAN relaxation (9 atoms, 243 k-points, 6 steps): 6 s on 16 vCPUs (AMD EPYC).", "Our DFT code, r²SCAN single point with band energies (9 atoms, 375 k-points, bands at 161 k-points): 7 s on 16 vCPUs (AMD EPYC).", "Our DFT code, r²SCAN single point with density of states (9 atoms, 144 k-points, 1,152-point k-mesh for the density of states): 44 s on 4 vCPUs (Intel Xeon).", "Our DFT code, r²SCAN+SOC single point with density of states (9 atoms, 144 k-points, 1,152-point k-mesh for the density of states): 18 s on 16 vCPUs (AMD EPYC).", "Together these used 40 vCPU-minutes."]}}